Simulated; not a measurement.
{"formula": "BaCe2ZnN4", "space_group": "Cmcm", "property": "Bader charges", "method": {"name": "r²SCAN, with Bader's analysis of the density", "program": "our DFT code", "known_error": "In our tests on over 100 crystals, our DFT code's and VASP's mean charges of an element differed by 0.01 e in the median, and by about 0.3 e at most, in perchlorates, where our DFT code's match a calculation with all the electrons."}, "notes": ["Sites are numbered by element in the order of the structure's list, and are given only where an element's atoms differ by 0.05 e or more.", "A Bader charge is not an oxidation state: in a salt it's usually smaller, and in an alloy it also counts how the atoms share the space.", "Our own script averages the atoms' charges, and gives any maximum of the density on a bond between two like atoms of a non-metal or metalloid to those atoms.", "The remaining notes are on the crystal's structure and ground state.", "The gap in r²SCAN is typically 20 to 30% too narrow, by our tests."], "structure": {"cell": {"a": 3.616, "b": 12.083, "c": 11.878}, "sites": [["Ba", "4c", 0, 0.0988, 0.25], ["Ce", "8f", 0, 0.3672, 0.0529], ["Zn", "4c", 0, 0.8301, 0.25], ["N", "4a", 0, 0, 0], ["N", "4c", 0, 0.4195, 0.25], ["N", "8f", 0, 0.2533, 0.6046]], "relaxed_in": "r²SCAN", "starting_structure": "a calculated one from the Alexandria database"}, "values": {"mean_charges_e": {"Ba": 1.41, "Ce": 2.01, "Zn": 0.93, "N": -1.59}, "charges_of_unlike_sites_e": {"N1": -1.63, "N2": -1.58, "N3": -1.57}, "mean_basin_volumes_Å3": {"Ba": 24.2, "Ce": 16.8, "Zn": 10.6, "N": 15.3}}, "ground_state": {"method": "r²SCAN", "program": "our DFT code", "energy_above_hull_meV_per_atom": 0, "magnetic_order": "none"}, "run_times": {"this_property": ["Our DFT code, r²SCAN single point with Bader charges (16 atoms, 180 k-points): 76 s on 4 vCPUs (Intel Xeon)."]}}